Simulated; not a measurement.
{"series": "Al in place of Ni at the grain boundaries of NiSi2 (fluorite)", "what_changes": "the boundary", "about": "These values are gathered from the members' own records, and the series may have further members that aren't given here. A pair of members is compared in the methods that have both. The methods disagree on it if two put it in opposite orders, each by more than any stated margin, and it's otherwise too close to tell if one is within that margin. Signs are counted likewise. A percentage is null where the mean size is within the margin. Agreement between methods doesn't show that they're right.", "quantities": [{"quantity": "segregation energy, in eV: the guest's lowest form at the boundary less its lowest in the bulk, so negative where it's bound", "methods_and_checks": ["r²SCAN relaxations, from a learned potential's search, with the other methods as single points on those structures, scaled to their own lattices. They're at 0 K, with one guest in a small periodic cell. A guest is kept to its named sort of site, in the bulk too, though it may prefer another. In our tests on 6 cases in conducting compounds, twice the area moved the lowest segregation energy by 0.03 eV on average (3% of the mean size, and at most 0.05 eV), and the change in the work of separation by 0.02 eV on average (2% of the mean size, and at most 0.03 eV). Harder searches on other potentials found a form over 0.05 eV lower, in the bulk or at the boundary, in 1 of 20 random cases, and on the faces in 1 of 20. The wider cells were of NiAl, RuAl and TiN, the searches were in those, ZrN and TaN, and neither had a silicide or an antisite. Too few measurements could be compared to pass or fail our segregation energies in conducting compounds. Against the only one, a loosely measured free energy in NiAl, r²SCAN bound the guest too strongly, by 438% of the measured size."], "members": [{"member": "Σ3 (111)[1-10] symmetric tilt boundary", "r²SCAN": -1.47, "PBEsol": -1.6, "RPBE": -1.2}, {"member": "Σ11 (113)[1-10] symmetric tilt boundary", "r²SCAN": -0.52, "PBEsol": -0.58, "RPBE": -0.47}, {"member": "Σ5 (310)[001] symmetric tilt boundary", "r²SCAN": -2.14, "PBEsol": -2.05, "RPBE": -1.77}, {"member": "Σ5 (210)[001] symmetric tilt boundary", "r²SCAN": -1.96, "PBEsol": -1.79, "RPBE": -1.59}], "agreement": {"margin": 0.05, "all methods": {"on_each_member's_sign": {"agree": 4, "disagree": 0}, "on_each_pair's_order": {"agree": 6, "disagree": 0}}, "PBEsol against r²SCAN": {"on_each_member's_sign": {"agree": 4, "disagree": 0}, "on_each_pair's_order": {"agree": 6, "disagree": 0}, "mean_difference": 0.0175, "mean_absolute_difference_as_percent_of_the_mean_size": 7.4, "mean_absolute_difference_in_changes_between_members_as_percent_of_their_mean_size": 19.6}, "RPBE against r²SCAN": {"on_each_member's_sign": {"agree": 4, "disagree": 0}, "on_each_pair's_order": {"agree": 6, "disagree": 0}, "mean_difference": 0.265, "mean_absolute_difference_as_percent_of_the_mean_size": 17.4, "mean_absolute_difference_in_changes_between_members_as_percent_of_their_mean_size": 19.8}}}, {"quantity": "change in the ideal work of separation, in eV for each guest, when the boundary is parted into two free faces, with the guest in its lowest form on or just under either face", "methods_and_checks": ["r²SCAN relaxations, from a learned potential's search, with the other methods as single points on those structures, scaled to their own lattices. They're at 0 K, with one guest in a small periodic cell. A guest is kept to its named sort of site, in the bulk too, though it may prefer another. In our tests on 6 cases in conducting compounds, twice the area moved the lowest segregation energy by 0.03 eV on average (3% of the mean size, and at most 0.05 eV), and the change in the work of separation by 0.02 eV on average (2% of the mean size, and at most 0.03 eV). Harder searches on other potentials found a form over 0.05 eV lower, in the bulk or at the boundary, in 1 of 20 random cases, and on the faces in 1 of 20. The wider cells were of NiAl, RuAl and TiN, the searches were in those, ZrN and TaN, and neither had a silicide or an antisite. Too few measurements could be compared to pass or fail our changes to cohesion in conducting compounds. r²SCAN had the right sign for 0 of 2 guests that mechanical tests find to strengthen NiAl's boundaries, or for 2 of 2 with the guest left where the cut finds it. No other compound was checked."], "members": [{"member": "Σ3 (111)[1-10] symmetric tilt boundary", "note": "A form on the faces that relaxed about 0.4 eV lower isn't counted, since in it the guest or a host's atom moved to the other element's site.", "r²SCAN": 0.66, "PBEsol": 0.87, "RPBE": 0.72}, {"member": "Σ11 (113)[1-10] symmetric tilt boundary", "r²SCAN": -1.57, "PBEsol": -1.39, "RPBE": -1.12}, {"member": "Σ5 (310)[001] symmetric tilt boundary", "note": "Relaxed again without the guest, the host of the form that the cut leaves ends in another form, 0.23 eV below the clean parted cell in r²SCAN. The guest's energies there count from that host. If it takes that form only once the guest has gone, they're too high by as much. So its faces are metastable, and the value of a guest that disturbs them is unsure by up to about 0.9 eV. ", "r²SCAN": -0.99, "PBEsol": -1.03, "RPBE": -0.67}, {"member": "Σ5 (210)[001] symmetric tilt boundary", "note": "Relaxed again without the guest, the host of the lowest form on the faces ends in another form, 0.18 eV below the clean parted cell in r²SCAN. The guest's energies there count from that host. If it takes that form only once the guest has gone, they're too high by as much. ", "r²SCAN": -0.89, "PBEsol": -0.98, "RPBE": -0.68}], "agreement": {"margin": 0.05, "all methods": {"on_each_member's_sign": {"agree": 4, "disagree": 0}, "on_each_pair's_order": {"agree": 5, "disagree": 0, "too_close_to_tell": 1}}, "PBEsol against r²SCAN": {"on_each_member's_sign": {"agree": 4, "disagree": 0}, "on_each_pair's_order": {"agree": 5, "disagree": 0, "too_close_to_tell": 1}, "mean_difference": 0.065, "mean_absolute_difference_as_percent_of_the_mean_size": 12.7, "mean_absolute_difference_in_changes_between_members_as_percent_of_their_mean_size": 16.5}, "RPBE against r²SCAN": {"on_each_member's_sign": {"agree": 4, "disagree": 0}, "on_each_pair's_order": {"agree": 5, "disagree": 0, "too_close_to_tell": 1}, "mean_difference": 0.26, "mean_absolute_difference_as_percent_of_the_mean_size": 25.3, "mean_absolute_difference_in_changes_between_members_as_percent_of_their_mean_size": 18.9}}}]}